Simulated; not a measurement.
{"material": "amorphous SiO₂/largely crystalline HfO₂ with an oxide layer of 75% Ga and 25% Sc", "family": "dipole layers between amorphous silica and largely crystalline hafnia", "design": {"dopant": "Sc", "codopant": "Ga", "share": 75}, "added_cations_1e14_per_cm2": {"Ga": 5.44, "Sc": 1.81}, "method": "Learned potentials made this structure. NEP89 quenched the two films, and PET-MAD relaxed them, and then, with every mass set to 25 u, melted the middle of the stack at 5000 K, held it at 3200 K for 4.5 ps, cooled it to 1400 K in 9 ps and then to 100 K, and relaxed it. r²SCAN at 500 eV (PAW, Γ point, dipole correction) then relaxed it for up to 12 steps, towards 0.12 eV/Å. Atoms tagged 0 stayed where the potentials put them, and those tagged 2 moved as one body. The undoped stacks' and crystalline oxides' values were calculated beforehand in the DFT code, with the same PAW files. A threshold shift is the vacuum step of a blank, which is the same stack with a layer of HfO₂, less this stack's.", "check_against_measurements": "This method missed its check: for six elements, differences between mean shifts were 0.32 V off, where 0.25 was allowed and predicting no change gives 0.44. That supports a large change's direction, and not its size. The other quantities are unchecked. No measured shift was compared for Ga. Measured with Sc alone, in other stacks: −0.05 V for a whole film of its oxide, with fixed charge taken out (Adachi et al., ECS Transactions 11(4), 157, 2007).", "limits": "There is no silicon channel, gate metal or fixed charge, and the layer was put at the interface by hand. The potentials have no explicit long-range electrostatics. PET-MAD's energies favour large dipoles more than r²SCAN's do, so it probably exaggerates differences between layers. The slab's free faces can set its gap. The melt's height is fixed by an assumed volume for each oxide, which the added thickness mostly repeats.", "note": "This is one small glass. Its step scatters from glass to glass by 0.6 to 1.2 V, depending on the layer, so only the mean of many is a prediction. A state's shares are as the DFT code divides it among the atoms, and another division would give other shares.", "zero_of_the_shifts": "The blank only adds HfO₂ to HfO₂, which should shift nothing, yet its vacuum step lies 0.26 ± 0.05 V from that of the stack with no layer, for an unknown cause. So the zero of these shifts is unsure by about that much, and those from the blank were mostly more negative than the measured ones.", "threshold_shift_of_all_cells_V": {"mean": 0.043, "standard_error": 0.068, "cells": 127, "mean_from_the_stack_with_no_layer": 0.308}, "r2SCAN": {"vacuum_step_hafnia_less_silica_eV": -1.879, "slab_gap_eV": 3.662, "highest_filled_state_shares": {"O": 0.94, "Si": 0.01, "Hf": 0.0, "Sc": 0.0, "Ga": 0.05}, "lowest_empty_state_shares": {"O": 0.39, "Si": 0.0, "Hf": 0.61, "Sc": 0.0, "Ga": 0.0}, "threshold_shift_V": 0.903, "largest_force_left_eV_per_angstrom": 0.097, "dopants": {"Ga": {"effective_coordination_number": 4.1, "oxygen_bond_angstrom": 1.883, "share_of_its_oxygens_on_Si": 0.33, "share_of_its_oxygens_on_Hf": 0.39}, "Sc": {"effective_coordination_number": 4.89, "oxygen_bond_angstrom": 2.065, "share_of_its_oxygens_on_Si": 0.55, "share_of_its_oxygens_on_Hf": 0.36}}, "Si_O_Si_bridges": 42, "oxygens_on_one_Si": 12, "O_O_bonds": 0}, "structure_from_the_learned_potentials": {"cell_angstrom": [10.5, 10.5, 29.0], "elements": "O O O O O O Si O Si Si Si O O O O O Si Si Si O O O O O O Si Si Si O O O Si O O O O Si O O O O Si O O O O Si Si O O Si Si O O Si O O O O O Si Si Si Si O O O Si O O O Si O O Hf O O Hf O Hf O O O Hf O Hf O O O O Hf O Hf Hf Hf Hf O O O O O O Hf O O O Hf O Hf O O O O Hf O O Hf Hf O O O Hf O O Hf O Hf O O O Hf Hf O O O Hf Hf O O O O Hf O O O O Sc Sc O O O O O Ga Ga Ga O O O Ga O O Ga Ga", "tags": "10111001101101000101001001100010000101111001000010001111001111100101010121112212222122111221211121121122211112112222121221122112211122122111222111111111111111111111", "positions_angstrom": [[7.911, 2.332, 10.29], [5.072, 6.774, 6.634], [6.033, 6.015, 10.021], [7.868, 6.202, 12.185], [9.241, 9.508, 12.002], [7.881, 7.636, 6.297], [1.552, 8.604, 6.639], [5.648, 7.4, 13.381], [4.465, 5.469, 9.895], [4.148, 9.952, 6.472], [8.661, 2.294, 11.766], [3.614, 6.482, 10.838], [2.979, 3.093, 6.541], [5.538, 4.882, 12.812], [3.766, 5.393, 8.364], [9.77, 1.144, 8.729], [4.413, 2.364, 6.773], [5.729, 8.847, 12.534], [8.202, 1.289, 9.132], [4.41, 4.024, 10.631], [1.189, 4.68, 8.123], [5.832, 3.13, 6.465], [2.003, 0.022, 12.421], [2.469, 7.542, 7.504], [9.342, 5.638, 5.576], [2.216, 7.293, 11.028], [3.133, 9.993, 11.433], [9.357, 4.074, 6.022], [6.7, 7.83, 8.488], [0.802, 9.751, 7.503], [1.176, 6.62, 9.983], [0.252, 5.694, 8.984], [4.373, 0.968, 5.924], [9.897, 6.681, 7.984], [2.63, 5.498, 6.041], [8.532, 7.755, 10.165], [3.447, 0.871, 8.926], [8.547, 3.824, 12.203], [0.116, 9.711, 9.96], [0.78, 4.924, 15.913], [10.453, 5.497, 12.716], [7.42, 2.819, 6.745], [1.883, 1.278, 8.743], [3.862, 9.997, 17.899], [0.444, 3.66, 5.934], [4.423, 2.023, 8.361], [1.805, 4.212, 6.666], [0.62, 0.262, 8.742], [7.917, 1.341, 12.822], [3.784, 10.035, 8.064], [9.432, 7.019, 6.443], [6.34, 7.835, 6.911], [4.273, 9.426, 12.383], [9.67, 5.122, 10.139], [6.911, 7.413, 10.002], [2.942, 4.216, 12.859], [8.34, 2.939, 5.336], [7.462, 1.465, 7.678], [2.55, 8.8, 10.51], [3.748, 0.634, 10.478], [4.39, 3.818, 12.275], [9.229, 5.215, 11.746], [6.58, 6.003, 13.156], [3.541, 6.37, 7.089], [8.438, 3.956, 7.42], [7.958, 10.275, 9.728], [2.795, 9.296, 5.767], [7.022, 4.43, 15.747], [5.598, 9.187, 6.347], [10.195, 1.782, 11.668], [0.24, 7.899, 5.9], [9.063, 9.278, 10.403], [7.792, 3.052, 21.645], [3.337, 6.534, 17.835], [2.211, 6.764, 19.503], [1.274, 0.879, 19.408], [7.791, 10.053, 21.646], [3.953, 1.298, 22.143], [9.051, 2.675, 17.778], [1.288, 6.547, 23.238], [7.835, 1.3, 23.603], [10.32, 6.549, 21.844], [10.319, 3.049, 21.846], [7.849, 3.123, 19.493], [2.582, 4.798, 23.614], [1.288, 3.047, 23.238], [9.221, 8.301, 20.041], [9.606, 9.982, 17.604], [8.974, 1.207, 19.98], [7.835, 4.8, 23.601], [6.542, 3.047, 23.232], [0.122, 9.984, 14.098], [9.205, 4.798, 22.13], [2.472, 2.87, 19.523], [4.923, 1.231, 17.539], [8.094, 0.887, 17.284], [0.142, 1.298, 23.658], [5.596, 7.884, 16.21], [5.08, 1.309, 15.66], [5.396, 1.297, 23.664], [8.897, 4.892, 19.675], [8.49, 7.36, 17.542], [1.288, 10.047, 23.238], [0.141, 4.799, 23.66], [2.542, 6.551, 21.657], [0.926, 3.576, 18.693], [10.129, 4.526, 17.546], [6.078, 6.528, 18.328], [5.349, 8.492, 18.288], [10.318, 10.047, 21.847], [1.276, 8.677, 19.424], [8.267, 4.876, 16.656], [5.066, 10.048, 21.851], [6.542, 6.546, 23.232], [2.583, 1.301, 23.615], [5.395, 8.296, 23.663], [4.86, 4.88, 18.301], [9.205, 1.298, 22.131], [6.638, 2.057, 18.216], [2.54, 3.052, 21.655], [7.793, 6.551, 21.645], [7.776, 6.906, 19.486], [6.209, 4.255, 19.574], [2.583, 8.3, 23.612], [3.955, 8.297, 22.141], [3.219, 9.083, 14.842], [6.231, 1.572, 14.054], [5.395, 4.797, 23.663], [7.834, 8.299, 23.6], [3.833, 1.269, 20.026], [2.782, 10.058, 19.572], [10.149, 10.075, 19.547], [0.141, 8.296, 23.66], [5.066, 3.047, 21.851], [7.104, 3.203, 14.767], [6.542, 10.046, 23.233], [9.206, 8.297, 22.13], [3.023, 6.254, 15.064], [6.574, 8.426, 19.785], [3.795, 8.214, 19.927], [5.067, 6.547, 21.849], [3.953, 4.797, 22.142], [2.54, 10.054, 21.656], [3.328, 4.843, 19.91], [7.049, 5.837, 14.748], [0.731, 6.235, 18.242], [1.65, 5.385, 13.701], [8.534, 9.949, 13.944], [6.448, 10.142, 17.68], [1.852, 7.381, 12.653], [0.864, 7.898, 15.869], [8.515, 8.355, 15.18], [7.942, 0.732, 15.392], [4.228, 7.633, 15.003], [7.315, 7.258, 16.053], [1.572, 8.82, 14.208], [5.618, 4.484, 16.518], [4.963, 2.389, 12.77], [6.505, 9.869, 13.485], [0.233, 0.201, 12.32], [6.278, 8.429, 11.094], [3.822, 2.964, 18.016], [9.764, 8.386, 16.591], [1.831, 6.375, 16.536]]}, "structure_after_r2SCAN": {"cell_angstrom": [10.5, 10.5, 29.0], "elements": "O O O O O O Si O Si Si Si O O O O O Si Si Si O O O O O O Si Si Si O O O Si O O O O Si O O O O Si O O O O Si Si O O Si Si O O Si O O O O O Si Si Si Si O O O Si O O O Si O O Hf O O Hf O Hf O O O Hf O Hf O O O O Hf O Hf Hf Hf Hf O O O O O O Hf O O O Hf O Hf O O O O Hf O O Hf Hf O O O Hf O O Hf O Hf O O O Hf Hf O O O Hf Hf O O O O Hf O O O O Sc Sc O O O O O Ga Ga Ga O O O Ga O O Ga Ga", "tags": "10111001101101000101001001100010000101111001000010001111001111100101010121112212222122111221211121121122211112112222121221122112211122122111222111111111111111111111", "positions_angstrom": [[7.948, 2.332, 10.297], [5.072, 6.774, 6.634], [6.082, 5.943, 9.963], [7.888, 6.092, 12.097], [9.279, 9.394, 11.974], [7.881, 7.636, 6.297], [1.552, 8.604, 6.639], [5.701, 7.292, 13.275], [4.506, 5.417, 9.864], [4.148, 9.952, 6.472], [8.756, 2.22, 11.743], [3.665, 6.423, 10.82], [2.979, 3.093, 6.541], [5.564, 4.771, 12.74], [3.766, 5.393, 8.364], [9.77, 1.144, 8.729], [4.413, 2.364, 6.773], [5.79, 8.75, 12.465], [8.202, 1.289, 9.132], [4.449, 3.953, 10.558], [1.189, 4.68, 8.123], [5.832, 3.13, 6.465], [2.025, -0.177, 12.417], [2.469, 7.542, 7.504], [9.342, 5.638, 5.576], [2.275, 7.252, 10.972], [3.178, 9.913, 11.387], [9.357, 4.074, 6.022], [6.7, 7.83, 8.488], [0.802, 9.751, 7.503], [1.195, 6.602, 9.967], [0.252, 5.694, 8.984], [4.373, 0.968, 5.924], [9.897, 6.681, 7.984], [2.63, 5.498, 6.041], [8.581, 7.708, 10.103], [3.447, 0.871, 8.926], [8.723, 3.739, 12.227], [0.138, 9.696, 9.947], [0.94, 4.818, 15.647], [10.511, 5.538, 12.648], [7.42, 2.819, 6.745], [1.883, 1.278, 8.743], [4.037, 9.791, 17.68], [0.444, 3.66, 5.934], [4.423, 2.023, 8.361], [1.805, 4.212, 6.666], [0.62, 0.262, 8.742], [8.01, 1.208, 12.739], [3.784, 10.035, 8.064], [9.432, 7.019, 6.443], [6.34, 7.835, 6.911], [4.347, 9.358, 12.305], [9.689, 5.077, 10.107], [6.969, 7.335, 9.962], [2.973, 4.091, 12.768], [8.34, 2.939, 5.336], [7.462, 1.465, 7.678], [2.624, 8.745, 10.422], [3.724, 0.624, 10.482], [4.425, 3.707, 12.195], [9.289, 5.159, 11.715], [6.611, 5.887, 13.08], [3.541, 6.37, 7.089], [8.438, 3.956, 7.42], [7.982, 10.264, 9.732], [2.795, 9.296, 5.767], [7.194, 4.206, 15.522], [5.598, 9.187, 6.347], [10.278, 1.681, 11.596], [0.24, 7.899, 5.9], [9.083, 9.238, 10.372], [8.007, 2.809, 21.404], [3.714, 6.382, 17.677], [2.499, 6.556, 19.306], [1.45, 0.662, 19.205], [8.007, 9.81, 21.405], [4.168, 1.055, 21.902], [9.278, 2.474, 17.628], [1.503, 6.304, 22.997], [8.051, 1.057, 23.362], [10.535, 6.306, 21.603], [10.534, 2.806, 21.605], [8.124, 2.949, 19.281], [2.798, 4.555, 23.373], [1.503, 2.804, 22.997], [9.379, 8.042, 19.812], [9.758, 9.742, 17.402], [9.174, 0.958, 19.738], [8.05, 4.556, 23.36], [6.758, 2.803, 22.991], [0.163, 9.875, 14.07], [9.42, 4.555, 21.889], [2.677, 2.663, 19.274], [5.12, 1.038, 17.464], [8.285, 0.696, 17.204], [0.357, 1.054, 23.418], [5.743, 7.96, 15.973], [5.246, 1.164, 15.589], [5.611, 1.054, 23.423], [9.286, 4.645, 19.479], [8.89, 6.957, 17.365], [1.504, 9.803, 22.998], [0.356, 4.556, 23.419], [2.757, 6.308, 21.416], [1.238, 3.319, 18.246], [10.341, 4.358, 17.307], [6.469, 6.376, 17.671], [5.513, 8.289, 18.058], [10.533, 9.804, 21.606], [1.468, 8.434, 19.196], [8.486, 4.537, 16.399], [5.281, 9.804, 21.61], [6.757, 6.303, 22.991], [2.798, 1.058, 23.374], [5.61, 8.053, 23.422], [5.12, 4.729, 18.061], [9.421, 1.055, 21.89], [6.824, 1.922, 18.146], [2.756, 2.809, 21.414], [8.008, 6.308, 21.404], [7.966, 6.52, 19.215], [6.667, 4.462, 19.312], [2.798, 8.057, 23.371], [4.17, 8.054, 21.9], [3.302, 9.043, 14.754], [6.279, 1.416, 13.908], [5.61, 4.554, 23.422], [8.05, 8.056, 23.359], [4.045, 1.044, 19.76], [2.938, 9.847, 19.331], [10.325, 9.783, 19.324], [0.356, 8.053, 23.419], [5.282, 2.804, 21.61], [7.212, 3.053, 14.463], [6.758, 9.803, 22.992], [9.421, 8.054, 21.889], [3.23, 6.145, 14.925], [6.657, 7.913, 19.593], [3.987, 8.026, 19.72], [5.282, 6.303, 21.608], [4.168, 4.554, 21.901], [2.756, 9.81, 21.415], [3.583, 4.627, 19.696], [7.111, 5.684, 14.653], [1.079, 5.992, 18.015], [1.722, 5.319, 13.601], [8.594, 9.794, 13.925], [6.642, 9.976, 17.692], [1.937, 7.351, 12.592], [1.032, 7.727, 15.659], [8.55, 8.168, 15.118], [8.027, 0.61, 15.333], [4.333, 7.61, 14.873], [7.395, 7.02, 16.048], [1.684, 8.779, 14.047], [5.816, 4.154, 16.343], [4.993, 2.264, 12.665], [6.574, 9.755, 13.418], [0.254, 0.104, 12.293], [6.343, 8.368, 11.031], [4.109, 2.831, 17.875], [9.925, 8.142, 16.376], [2.024, 6.234, 16.339]]}, "run_times": ["melt and quench of 2 cells with the learned potential PET-MAD, 64 runs (164 atoms): 2,055 to 5,384 s each on 4 vCPUs (AMD EPYC, Intel Xeon).", "r²SCAN relaxation, 128 runs (164 atoms): 103 to 858 s each on 16 vCPUs (AMD EPYC, Intel Xeon).", "HSE06 single point, 4 runs (164 atoms): 388 to 704 s each on 16 vCPUs (AMD EPYC, Intel Xeon)."]}